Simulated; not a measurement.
{"formula": "Y10CoAl3", "space_group": "P6_3/mmc", "property": "dilute substitutional solute", "of": {"solute": "V"}, "method": {"name": "r²SCAN supercell, relaxed in a fixed cell and corrected for its strain", "program": "dft", "known_error": "In pure non-magnetic metals, plain r²SCAN missed 22 measured heats of solution by 0.13 eV on average and up to 0.5, 32 changes of volume by 0.6 Å³ and up to 3.8, with transition metals' the worst, and 18 bindings with a vacancy by 0.07 eV and up to 0.2, and all three heats at saturation were 0.3 to 0.7 eV too high; no compound was checked; no magnet was checked in this functional."}, "notes": ["One atom of V took the place of one of Al or Y or Co in a ferrimagnetic supercell of 56 atoms that repeats every 9.6 Å, and the atoms were relaxed in the fixed cell. Each of five unlike sites was calculated.", "An element's sites are numbered in the order in which the structure lists them.", "The remaining notes are on the crystal's structure and ground state.", "r²SCAN puts the magnetic metals Cr, Fe and Co too low in energy beside many of their compounds, so one that has been made can seem unstable, most of all where that element is among its competing phases.", "r²SCAN can give a metal moments that are too large, or that the real one lacks, and can choose the wrong order."], "values": {"heat_of_solution_from_its_element_eV": null, "heat_of_solution_at_saturation_eV": null, "change_of_volume_Å3_per_solute_atom": null}, "structure": {"cell": {"a": 9.597, "c": 9.586}, "sites": [["Y", "2a", 0, 0, 0], ["Y", "6h", 0.5421, 0.0842, 0.25], ["Y", "12k", 0.2092, 0.4184, 0.0638], ["Co", "2c", "1/3", "2/3", 0.25], ["Al", "6h", 0.8867, 0.7734, 0.25]], "relaxed_in": "r²SCAN", "starting_structure": "a calculated one from the Materials Cloud three-dimensional crystals database, as copied in the data set Massive Atomic Diversity"}, "ground_state": {"method": "r²SCAN", "program": "dft", "energy_above_hull_meV_per_atom": 14, "magnetic_order": "ferrimagnetic"}, "notes_on_the_results": {"notes": ["With the V on Y1, a check fails. It changes the moments of atoms over 5.4 Å away by up to 1.5 μB, so the supercell has left the crystal's magnetic state. So the numbers below are only as calculated, and none counts as a value.", "Its heat of solution on Al is 0.23 eV, counted from bcc V (space group Im-3m). That is for the growth of the host that favours the solute most, with a chemical potential, counted from the element at 0 K, of −1.10 eV for Al, in equilibrium with elemental Y, solid Y₈CoAl₃ (structure by analogy) and solid YCo from the Materials Project. The heat would be 0.29 eV on Y1, 0.95 eV on Y2, 1.10 eV on Co and 1.29 eV on Y3, in the growth that favours each. So those differences needn't be site preferences. The V prefers the site of Al to that of Y1 by 0.07 eV where the host is grown poorest in Al, and the site of Y1 to that of Al by 0.03 eV where it is poorest in Y or Co. At saturation the heat on Y1 is 0.33 eV, with chemical potentials, counted from the elements at 0 K, of −0.04 eV for V and 0.00 eV for Y, in equilibrium with elemental Y, solid Y₈CoAl₃ (structure by analogy), solid Y₂Al from the Materials Project and solid V₃Co from the Materials Project. That heat depends on how stable solid Y₈CoAl₃ really is, for which only a predicted structure was used. The higher the heat at saturation, the less dissolves.", "With the V on Al, relaxing moves the nearest atoms: 10 Y by 0.01 Å inwards on average; 2 Al by 0.04 Å inwards. The V ends 0.08 Å off the site, and as nearest neighbours has 10 Y at 2.96 to 3.51 Å and 2 Al at 3.15 Å. By the cell's stress and the host's bulk modulus, each atom of V would swell the crystal by 0.5 Å³, or 2% of a mean atom's volume. The V has a moment of 2.92 μB, against the host's. It changes the crystal's net moment by −5.87 μB. The supercell loses most of its net moment, so a lone defect's effect on the moment may be very different.", "On Y2 the V would change the volume by −15.3 Å³, has a moment of 2.82 μB against the host's, and has 2 Al at 2.87 Å, 10 Y at 3.44 to 3.55 Å and 1 Co at 3.67 Å. On Co it would change the volume by +12.4 Å³, has a moment of 2.44 μB along the host's, and has 6 Y at 2.84 Å. On Y3 it would change the volume by −15.6 Å³, has a moment of 2.37 μB against the host's, and has 1 Co at 2.42 Å.", "No site between the atoms was calculated. Each cell was relaxed again after the V had been pushed 0.3 Å off its place, so that no symmetry could hold it. That gained no more than 0.02 eV. A lower form may still have been missed. Zero-point motion and the entropy of vibrations are left out."]}, "run_times": {"this_property": ["Choice of a supercell: 2 s on 16 vCPUs (AMD EPYC).", "r²SCAN single point, 18 runs (spin-polarised): from 53 s (56 atoms, 18 k-points) to 15 min (56 atoms, 108 k-points) on 16 vCPUs, summing to 64 min.", "r²SCAN relaxation in a fixed cell, 15 runs (56 atoms, 18 k-points, spin-polarised): from 88 s (4 steps) to 8.2 min (5 steps) on 16 vCPUs, summing to 67 min.", "Together these used 35 vCPU-hours.", "Its runs, timed or not, include those on the perfect crystal, but not any shared ones behind its elements' energies and its competing phases."]}}